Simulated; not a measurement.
{"formula": "K4ReO4", "space_group": "C2/m", "property": "band gap", "method": {"name": "HSE06, without phonons or spin–orbit coupling", "program": "dft", "known_error": "In our one test on a magnet of a 4d or 5d metal HSE06's gap was about 2 eV wider than the measured one, and in 44 magnetic insulators of 3d metals it missed by 0.7 eV on average."}, "notes": ["Whether the gap is direct is judged in the zone of the magnetic cell, which is twice as large as the crystal's primitive cell and folds its bands.", "Spin–orbit coupling, which is left out, may change this gap.", "An atomic sphere holds only a third to three quarters of a 4d or 5d ion's spin.", "The remaining notes are on the crystal's structure and ground state.", "The magnetic orders were compared without spin–orbit coupling, which is strong on Re, and can change which is lowest.", "r²SCAN can choose the wrong magnetic order, or give one to a crystal that really has none."], "caution": "Some of these results are doubtful; see the notes after them.", "structure": {"cell": {"a": 9.398, "b": 6.255, "c": 6.236, "beta": 106.91}, "sites": [["K", "4i", 0.195, 0, 0.5821], ["K", "4i", 0.3802, 0, 0.1343], ["Re", "2a", 0, 0, 0], ["O", "8j", 0.1098, 0.2095, 0.1979]], "relaxed_in": "r²SCAN", "starting_structure": "a calculated one, made by putting other elements into a structure from the Materials Project or the Crystallography Open Database and relaxing it with the learned potential PET-OMat"}, "values": {"band_gap_eV": 1.57, "gap_type": "indirect", "least_direct_gap_eV": 1.66, "band_gap_with_spin_orbit_eV": null, "sizes_of_the_largest_moments_within_atomic_spheres_μB": {"Re": 0.39}}, "ground_state": {"method": "r²SCAN", "program": "dft", "energy_above_hull_meV_per_atom": 32, "band_gap_eV": 0.48, "band_gap_with_spin_orbit_eV": 0.49, "magnetic_order": "antiferromagnetic"}, "notes_on_the_results": {"notes": ["HSE06 can hold up moments and open a false gap in a compound of a 4d or 5d metal that is really a metal, as many ruthenates and molybdates are.", "HSE06 with spin–orbit coupling isn't set up here for magnets. The change that the coupling makes in r²SCAN would leave a gap of 1.57 eV, but what it does to this partly filled shell there needn't hold in HSE06."]}, "run_times": {"this_property": ["HSE06 single point with band energies (18 atoms, 24 k-points, bands at 2 k-points, spin-polarised): 4.5 min on 16 vCPUs (AMD EPYC)."]}}